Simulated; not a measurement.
{"formula": "K3GdSi2O7", "space_group": "P6_3/mcm", "property": "orbital make-up of the electronic states", "method": {"name": "r²SCAN, with Löwdin's projections of the states", "program": "our DFT code", "known_error": "In our tests on 61 crystals, our DFT code and VASP agreed within 0.05 eV on a centre and 1 point on a share nine times in ten, but another choice of orbitals often changes a share by 10 to 60% of itself, and typically moves a centre by 0.1 eV, or by 0.3 for an early metal's d and 0.7 for a metal's p."}, "notes": ["Our DFT code projects the states on free atoms' orbitals, made orthogonal by Löwdin's method, and our own script averages over energy, so counts and shares are approximate.", "A shell's centre is the mean energy of the middle 80% of its filled states, over all its element's atoms, and its marks are the means around their 10% and 90% points. Its count includes its share of the bonds, so a formally empty shell has one too.", "What a shell has below the lowest energy that is counted, as in the 2s bands of N, O and F, is left out, so its count can be short.", "r²SCAN puts Gd's filled 4f states about 3 eV too high, and its empty ones too low.", "Energies are from the valence-band top, and states are counted down to −12 eV, or −17 for K 3p. A shell may have gaps between its marks, so its centre is a mean and needn't be a level. Weight in a distant band can pull a mark far out, and the centre too.", "The shares of the highest filled and the lowest empty state are means over any states that are degenerate with them. Those within 0.3 eV can differ, since a flatter band nearby can outweigh that state.", "The d shell of Gd is wide enough to take in part of the neighbours' states, so its weight in the filled states can be too high.", "These states are calculated without spin–orbit coupling, which would split Gd 4f.", "The remaining notes are on the crystal's structure and ground state.", "The gap in r²SCAN is typically 20 to 30% too narrow, by our tests.", "r²SCAN can choose the wrong magnetic order, or give one to a crystal that really has none."], "caution": "Some of these results are doubtful; see the notes after them.", "structure": {"cell": {"a": 9.94, "c": 14.452}, "sites": [["K", "2b", 0, 0, 0], ["K", "4c", "1/3", "2/3", 0.25], ["K", "12k", 0.3314, 0, 0.0896], ["Gd", "2a", 0, 0, 0.25], ["Gd", "4d", "1/3", "2/3", 0], ["Si", "12k", 0.3411, 0, 0.6433], ["O", "6g", 0.595, 0, 0.25], ["O", "12k", 0.178, 0, 0.6463], ["O", "24l", 0.1543, 0.4761, 0.593]], "relaxed_in": "r²SCAN", "starting_structure": "a measured one from the Crystallography Open Database"}, "values": {"filled_shells": {"K 3p": {"electrons_per_atom": 6.0, "centre_eV": -12.1, "lower_mark_eV": -12.3, "upper_mark_eV": -11.9}, "Gd 5d": {"electrons_per_atom": 1.2, "centre_eV": -2.67, "lower_mark_eV": -4.7, "upper_mark_eV": -0.9}, "Gd 4f": {"electrons_per_atom": 7.1, "centre_eV": -1.89, "lower_mark_eV": -2.4, "upper_mark_eV": -1.1}, "Si 3p": {"electrons_per_atom": 0.9, "centre_eV": -3.66, "lower_mark_eV": -5.6, "upper_mark_eV": -1.8}, "O 2p": {"electrons_per_atom": 5.1, "centre_eV": -2.1, "lower_mark_eV": -4.8, "upper_mark_eV": -0.5}}, "shares_within_0.3_eV_of_the_valence_band_top_percent": {"O 2p": 95, "Gd 4f": 3, "the rest": 2}, "shares_within_0.3_eV_of_the_conduction_band_bottom_percent": {"Gd 4f": 11, "Gd 5d": 6, "O 2p": 2, "Si 3p": 1, "the rest": 80}, "shares_of_the_highest_filled_state_percent": {"O 2p": 98, "Gd 4f": 1, "the rest": 1}, "shares_of_the_lowest_empty_state_percent": {"Gd 4f": 8, "Gd 5d": 4, "Si 3p": 1, "O 2p": 1, "the rest": 86}, "other_spins_edge_below_the_valence_band_top_eV": 0.03, "other_spins_edge_above_the_conduction_band_bottom_eV": 0.01, "top_and_bottom_have_opposite_spins": true}, "ground_state": {"method": "r²SCAN", "program": "our DFT code", "energy_above_hull_meV_per_atom": 0, "magnetic_order": "ferromagnetic", "kind_of_order_is_decided_in_this_method": false}, "notes_on_the_results": {"notes": ["The highest energy at which K 3p holds most of the states is −11.89 eV, and the next band begins 4.60 eV above that.", "The rest of the states lies in shells that aren't named, such as most elements' outer s, or in no orbital, as between the atoms. At the conduction-band bottom it is so large that the named shells are a poor description. Most metals' empty p shells aren't projected on, so their neighbours' counts and shares take in part of that weight.", "The remaining notes are on the crystal's structure and ground state.", "The magnetic order is undecided, since the lowest states are too close to rank with confidence."]}, "run_times": {"this_property": ["Our DFT code, r²SCAN single point with density of states (78 atoms, 3×3×3 k-mesh, 196-point k-mesh for the density of states, spin-polarised): 12 min on 16 vCPUs (Intel Xeon)."]}}